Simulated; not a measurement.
{"formula": "CuIn0.625B0.375S2", "space_group": "I-42d", "property": "random alloy", "of": {"alloy": "CuIn1-xBxS2", "x": 0.375}, "method": {"name": "r²SCAN on a special quasirandom cell of 128 atoms, at 0 K and without the entropy of mixing; the gap is HSE06's without spin–orbit coupling, self-consistent on one k-point, plus what a dense mesh adds in the end members, and with degenerate band edges averaged", "program": "The DFT code, and icet 4.0 for the arrangement", "known_error": "In our tests on 14 alloys of tetrahedral semiconductors, the gap (with spin–orbit coupling, where that was calculated) was on average 0.2 eV narrower than the measured one (mostly at low temperature); and outside the nitrides the bowing was on average 0.1 eV off, and usually too small."}, "notes": ["The gap with spin–orbit coupling is HSE06's, less the 0.02 eV that the coupling takes from the end members' gaps in r²SCAN, in proportion.", "The distances are means over each shared site's 4 nearest atoms."], "values": {"band_gap_eV": 1.85, "band_gap_with_spin_orbit_eV": 1.83, "gap_type": "direct", "valence_top_at": "Γ", "conduction_bottom_at": "Γ", "end_members_gaps_in_this_structure_eV": {"CuInS2": 1.2, "CuBS2": 2.76}, "mixing_energy_meV_per_atom": 62.0, "interaction_parameter_eV_per_shared_site": 1.058, "formation_energy_eV_per_atom": -0.505, "density_g_per_cm3": 4.6, "volume_Å3_per_atom": 18.36, "volume_above_vegards_law_percent": 0.2, "mean_nearest_neighbour_distances_Å": {"In–S": 2.46, "B–S": 1.99}}, "structure": {"cell": {"a": 5.312, "c": 10.41}, "sites": [["Cu", "4a", 0, 0, 0], [{"In": 0.625, "B": 0.375}, "4b", 0, 0, 0.5], ["S", "8d", 0.2528, 0.25, 0.125]], "relaxed_in": "r²SCAN", "starting_structure": "one between the relaxed CuInS2 and CuBS2, both begun in the structure of CuInS2, which is a measured one from the Crystallography Open Database"}, "ground_state": {"method": "r²SCAN", "program": "dft", "energy_above_hull_meV_per_atom": 62}, "notes_on_the_results": {"notes": ["The structure is the supercell's average, in CuInS2's symmetry, and the atoms lie up to 0.71 Å from its sites. A learned potential took the relaxation's first steps, and DFT finished it.", "The formation energy is relative to fcc Cu, α-rhombohedral B, tetragonal In and orthorhombic S₈."]}, "run_times": {"this_property": ["r²SCAN single point, 5 runs (8 atoms): from 5 s (75 k-points, light settings) to 11 s (256 k-points) on 4 vCPUs (AMD EPYC), summing to 42 s.", "r²SCAN relaxation (8 atoms, 147 k-points, 5 steps): 15 s on 4 vCPUs (AMD EPYC).", "r²SCAN single point with band energies, 2 runs (8 atoms, 147 k-points): 6 s (bands at 3 k-points) and 14 s (bands at 90 k-points) on 4 vCPUs (AMD EPYC).", "The learned potential PET-MAD, first guess at the structure, which DFT may not use (8 atoms): 11 s on 4 vCPUs (Intel Xeon).", "r²SCAN single point, 5 runs (8 atoms): from 10 s (75 k-points, spin-polarised) to 15 s (128 k-points) on 4 vCPUs (Intel Xeon), summing to 57 s.", "r²SCAN relaxation, 3 runs (8 atoms, 75 k-points): from 7 s (2 steps) to 12 s (6 steps) on 4 vCPUs (Intel Xeon), summing to 29 s.", "r²SCAN relaxation (128 atoms, 2×2×2 k-mesh, 5 steps): 3.4 min on 16 vCPUs (Intel Xeon).", "r²SCAN single point with band energies, 4 runs (8 atoms): from 6 s (75 k-points, bands at 3 k-points) to 11 s (75 k-points, bands at 61 k-points) on 4 vCPUs (Intel Xeon), summing to 31 s.", "r²SCAN single point with band energies (128 atoms, 1 k-point, bands at 1 k-point): 35 s on 16 vCPUs (Intel Xeon).", "The learned potential PET-MAD, relaxations of the shaken end members, with the choice of their supercell (128 atoms): 1.9 min on 4 vCPUs (AMD EPYC).", "HSE06 single point with band energies, 4 runs (8 atoms, bands at 2 k-points): from 13 s (16 k-points) to 44 s (5×5×5 k-mesh) on 16 vCPUs (Intel Xeon), summing to 95 s.", "icet and the learned potential PET-MAD, search for a special quasirandom structure, and its relaxation to start DFT from (128 atoms): 3.0 min on 4 vCPUs (AMD EPYC).", "r²SCAN+SOC single point with band energies, 2 runs (8 atoms, 16 k-points, bands at 2 k-points): 11 to 17 s each on 4 vCPUs (Intel Xeon).", "HSE06 single point with unfolded bands (128 atoms, 1 k-point, bands at 1 k-point): 32 min on 32 vCPUs (Intel Xeon).", "Together these used 19 vCPU-hours.", "Its runs, timed or not, include those on its pure end members."]}}